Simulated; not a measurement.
{"formula": "La2InSn", "space_group": "Amm2", "property": "Mössbauer parameters", "of": {"nucleus": "119Sn"}, "method": {"name": "r²SCAN", "program": "dft", "known_error": "In our tests its isomer shifts missed 27 measured ones by 0.12 mm/s on average, and its splittings were typically a quarter off, and too large for tin(II)."}, "notes": ["The parameters are for atoms at rest. Velocities are for the γ ray of 23.87 keV. The splitting has the sign of eQVzz, for the excited level's tabulated quadrupole moment Q of −132 mb (Stone, IAEA, INDC(NDS)-0833, 2021).", "The hyperfine field rests on the calculated magnetic order, leaves out its orbital and dipolar parts, and isn't given as a value. At Sb in Pd₂MnSb it was 15% too large (Phys. Rev. C 13, OSTI 7362589).", "The isomer shift is against CaSnO₃ or SnO₂, from the density at the nucleus by a straight line that is fitted to the measured shifts of 27 sites. How well it ranks similar crystals hasn't been tested.", "Spin–orbit coupling is left out, which can move the gradients at and beside In and Sn. In our tests it moved some heavy elements' by next to nothing, and Bi's in Bi₂Se₃ by over half.", "The gradients are those of the magnetic state, whose order, uneven filling of the orbitals or slight distortion can give a site a gradient or an asymmetry that the structure's symmetry forbids.", "The remaining notes are on the crystal's structure and ground state.", "r²SCAN can give a metal moments that are too large, or that the real one lacks, and can choose the wrong order."], "structure": {"cell": {"a": 4.515, "b": 4.8, "c": 12.073}, "sites": [["La", "2a", 0, 0, 0], ["La", "2b", 0.5, 0, 0.279], ["In", "2a", 0, 0, 0.7191], ["Sn", "2b", 0.5, 0, 0.561]], "relaxed_in": "r²SCAN", "starting_structure": "a calculated one from the Alexandria database"}, "values": {"sites": {"Sn": {"isomer_shift_mm_per_s": 1.88, "quadrupole_splitting_mm_per_s": 0.86, "Vzz_1e21_V_per_m2": -9.9, "asymmetry": 0.55, "Vzz_axis": "along b", "contact_hyperfine_field_T": null}}}, "ground_state": {"method": "r²SCAN", "program": "dft", "energy_above_hull_meV_per_atom": 9, "magnetic_order": "ferromagnetic", "kind_of_order_is_decided_in_this_method": false}, "notes_on_the_results": {"notes": ["At Sn the calculation gives a contact hyperfine field of −5.1 T, counted as positive along the crystal's net spin moment.", "By Löwdin's projections, Sn's valence shell holds 1.33 s and 3.02 p electrons, of which the p orbital along the axis of Vzz holds 1.11 electrons, and the two across it 0.96 each on average. These counts move charge from anions to cations, so they compare only between sites with like neighbours, and to about 0.03 electron. In our tests an imbalance of under 0.2 electron followed the gradient poorly. In a few test crystals an s electron was worth about +3.6 mm/s of shift, and a p electron −0.4."]}, "run_times": {"this_property": ["r²SCAN single point with electric field gradients, 2 runs (4 atoms, spin-polarised): 75 s (3,240 k-points) and 3.2 min (7,800 k-points) on 16 vCPUs (AMD EPYC).", "r²SCAN single point (4 atoms, 1,600 k-points, spin-polarised): 63 s on 16 vCPUs (AMD EPYC).", "Together these used 88 vCPU-minutes."]}}